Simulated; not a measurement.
{"formula": "BiAlO3", "space_group": "R3c", "property": "large polarons", "method": {"name": "r²SCAN, by Fröhlich's model and Feynman's solution of it, from the band masses, the Born charges and the vibrations at Γ", "program": "dft", "known_error": "In our tests on six simple semiconductors and halides, the electrons' coupling lay within 20% of the value that follows from measurements in five (listed by Devreese, arXiv:cond-mat/0004497) and was half of it in CuCl (whose measured phonon we took from memory), and holes, edges of d or f bands and compounds of Pb, Bi or Po weren't tested."}, "notes": ["Spin–orbit coupling is left out. Where an edge is made of the levels of Bi, other than s levels, it can change that carrier's mass severalfold, and the other values change with the mass.", "Masses are in electron masses, at the polar phonons' energy from each band edge, and α is the Fröhlich coupling. The model leaves out short-range forces, which can trap a carrier whatever its α.", "Here k is in the reciprocal vectors of the cell that is given.", "The remaining notes are on the crystal's structure and ground state.", "The measured crystal that matches it was made under high pressure, and may be only metastable at normal pressure.", "A real form can lie above another if it is made at high pressure or temperature. DFT can also misrank two forms, as r²SCAN puts rutile above anatase, and hcp Co above bcc.", "With spin–orbit coupling a gap in r²SCAN is usually too narrow, so it needn't be nearer the real one than the gap without."], "caution": "Some of these results are doubtful; see the notes after them.", "structure": {"cell": {"a": 5.373, "c": 13.357}, "sites": [["Bi", "6a", 0, 0, 0], ["Al", "6a", 0, 0, 0.2241], ["O", "18b", 0.1353, 0.3445, 0.295]], "relaxed_in": "r²SCAN", "starting_structure": "a measured one from the Crystallography Open Database"}, "values": {"electron_frohlich_coupling": 1.55, "electron_polaron_binding_meV": 97, "electron_polaron_mass_m_e": 0.52, "hole_frohlich_coupling": 3.82, "hole_polaron_binding_meV": 248, "hole_polaron_mass_m_e": 6.7, "mean_longitudinal_polar_phonon_meV": 62}, "ground_state": {"method": "r²SCAN", "program": "dft", "energy_above_hull_meV_per_atom": 53, "magnetic_order": "none"}, "notes_on_the_results": {"notes": ["ε∞ is 5.43 and ε₀ is 47.6, and 1/ε∞ − 1/ε₀, as a mean over directions, is 0.163. The longitudinal polar modes that screen most lie between 28 and 85 meV. One mean stands for them only roughly.", "Electrons, at the zone-boundary point k = (0, 0.5, 1): the conductivity mass is 0.39, and α uses ⟨√m⟩² = 0.39. Summed over the polar modes, α is 1.55, and with a mean phonon of 62 meV the length √(ħ/2mω) is 12.6 Å. The polaron is bound by 97.4 meV, and its mass is 0.52.", "Holes, at a point near k = (0, 0.3, 0.97): the conductivity mass is 2.7, and α uses ⟨√m⟩² = 2.4. Summed over the polar modes, α is 3.82, and with a mean phonon of 62 meV the length √(ħ/2mω) is 5.1 Å. The polaron is bound by 248 meV, and its mass is 6.7. So heavy a carrier, with so short a length, may really be a small polaron, which this model doesn't describe.", "Each band within 0.12 eV of an edge is calculated out to 0.4 Å⁻¹ from it, and interpolated smoothly between the calculated directions. The conductivity mass is from the carriers' mean squared speed in those bands, by Boltzmann's weights. Their kT is set to two fifths of the phonons' energy, so that a parabolic band's current would be carried at that energy.", "For the coupling and the range of masses, a band is taken as a parabola in each direction, which understates α and the polaron's mass where it flattens further out. Where it doesn't reach the phonons' energy, the parabola is fitted where it comes nearest to that, and is rough. In the coupling, a split-off band counts by its Boltzmann factor at 300 K, or is left out if it's over 0.04 eV away and flat in some direction. A polaron's mass is the conductivity mass times the factor that Feynman's whole solution gives for the ellipsoid that best fits its band.", "The remaining notes are on the crystal's structure and ground state.", "Another structure of this formula, one built by analogy with a form of BiGaO₃, in space group Pcca, lies 7 meV per atom below the crystal.", "Without spin–orbit coupling, a wide gap in r²SCAN of an oxide of Bi is typically within about 10% of the measured edge of absorption."]}, "run_times": {"this_property": ["r²SCAN DFPT Γ-point phonons, permittivity and Born charges with their ground state (10 atoms, 108 k-points, 600-point k-mesh for the field's response in a reduced basis): 90 s on 16 vCPUs (AMD EPYC).", "r²SCAN single point with band energies, 2 runs (10 atoms, 108 k-points): 8 s (bands at 98 k-points) and 14 s (bands at 197 k-points) on 4 vCPUs (AMD EPYC).", "Together these used 25 vCPU-minutes."]}}